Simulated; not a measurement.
{"property": "core-level binding energies and their shifts (XPS)", "surface": "bare W(110)", "species": "NH2 (amino radical), adsorbed whole. Its N is bonded to 2 W of the surface.", "structure_from": "r²SCAN+rVV10 in our DFT code relaxed it, after a search with a learned potential. It's the lowest structure found in which the adsorbate stays whole, but the search also met a lower product of a reaction. In that functional it lies at -3.91 eV from the clean slab and the free adsorbate.", "series": ["Core levels after adsorption of NHx on bare W(110), changing the number of H", "Core levels after adsorption of the radicals CH3, NH2, OH and F on bare W(110), changing the element", "Core levels after adsorption of NH2 on the close-packed faces of bare metals, changing the metal", "Core levels after adsorption of NH2 on the metals, nitrides and oxides that meet in selective deposition, changing the surface"], "slab": "The slab was cut from the bulk crystal, with 4 atomic layers. The lowest 2 are held at the bulk's places. Here its cell has 64 W, N and 2 H in all, on 1.13 nm², which makes 0.88 of the added species per nm².", "definition": "A binding energy is the energy that takes one electron out of that atom's core shell, with the other electrons relaxed and the nuclei held, as in the main line of an X-ray photoelectron spectrum (XPS). It counts from the Fermi level. For a shift from a gas, the clean face's work function is added. A shift is this line less the other, so that a positive one is a higher binding energy. Its initial-state part is the change in the depth of the shell's Kohn–Sham level without a hole, and its final-state part is the rest, which is negative where the hole is better screened. Satellites, multiplets and vibrations are left out.", "method": "Plane-wave PAW DFT in VASP 6.6.1, in r²SCAN, RPBE and PBEsol, all on that one structure, with a cutoff of 450 eV, real-space projectors, Gaussian smearing of 0.15 eV, a Γ-centred 3×3 mesh, and the Coulomb kernel cut off across the vacuum. The PAW files are W_sv_GW, N_GW and H. Each energy is the difference of two self-consistent total energies, with and without the hole (ΔSCF). The hole is spherical and has no spin, and the rest of the core is frozen. The runs have no spin. The electron goes to the Fermi level. Our own classical correction, for a charge and its mirror image with the calculated dipole, takes out the repulsion of the hole's periodic images. Charges are Bader's, from critic2, and count the hole's own. They're only a rough guide to a shift, since a hole makes its atom's basin swell, and the border between two atoms of one element moves easily. So a species' gain of Bader electrons overstates what the hole draws from the slab, most of all where its atom is bonded to the surface. A bond here is a distance within about 0.4 Å of the sum of two covalent radii.", "scale": "The calculation gives only differences, so each functional is made to match one measured line of each element, which no shift depends on: N 1s at 405.52 eV in NH3 gas (as given by Jana and Herbert, 2023); W 4f7/2 at 31.4 eV from the Fermi level in tungsten (as given by the X-Ray Data Booklet).", "known_errors": "Our lab check was on faces of metals, clean and with atoms or small molecules. r²SCAN missed 19 measured shifts of the substrate's own top atoms by 0.07 eV on average, or 20% of their mean size (RPBE by 0.06 eV and PBEsol by 0.06 eV), and by 0.1 at most, and had the right sign in 15 of the 15 of 0.2 eV or more. It missed 34 binding energies by 0.20 eV on average, or 0.05% (RPBE by 0.26 eV and PBEsol by 0.27 eV), and by 0.7 at most. In a change of those from one species or surface to another it missed by 0.29 eV, or 23% of the changes' mean size. That met our own marks. It had no case like this one, with such a species on this sort of substrate, so these values' errors may be larger. On the molecules by which we chose the PAW files, r²SCAN's shifts differed on average from those of all-electron PySCF, whose whole core relaxes, by 0.04 eV for N (1%; 8 molecules; 0.02 eV in the final-state part alone) and 0.07 eV for W (1%; 4 molecules; 0.03 eV in the final-state part alone). In tests on Al, Cu or Ru, a line moved by 0.02 eV on average and 0.07 at most with the holes twice as far apart, at the same coverage (6 holes, in PBEsol); by 0.01 eV on average and 0.02 at most with a finer k-mesh (6 holes, in PBEsol); by 0.04 eV on average and 0.14 at most with a cutoff of 600 eV and exact projectors (6 holes, in r²SCAN). At the top of a tall species the holes' distance moved one by 0.11 eV. No thicker slab of a metal was tested. No shift of a surface species from a free molecule was checked against measurements, and such a one also has the error of the face's vacuum level. The lines are for this coverage, and include the field of the species in the other cells. In three PBEsol tests outside metals, a quarter of the coverage moved a line by 0.14 to 0.37 eV, or 14 to 27% of the species' change to the vacuum level. A line also depends on its structure: bonds 0.02 Å shorter moved one molecule's Hf 4f by 0.22 eV.", "substrate": {"about": "Its own lines are of a hole in a supercell of 64 atoms of the bulk crystal, at the slab's calculated lattice. The scales' crystals have lattices of their own, so even a pure metal's line can differ a little from the one that sets its scale.", "binding_energy_eV": {"W 4f7/2": {"r²SCAN": 31.39, "RPBE": 31.39, "PBEsol": 31.39}}, "clean_face's_work_function_eV": {"r²SCAN": 4.92, "RPBE": 4.68, "PBEsol": 4.92}, "work_function_with_the_species_in_r²SCAN_eV": 4.53}, "lines": [{"line": "N 1s", "atom": "N1", "which_is": "N in NH2, bonded to 2 H, and to 2 W of the surface", "atoms_like_it_with_itself": 1, "bond_lengths_ang": {"H": [1.01, 1.02], "surface W": [2.17, 2.17]}, "height_over_the_clean_face's_outermost_heavy_atom_ang": 1.8, "binding_energy_eV": {"r²SCAN": 398.18, "RPBE": 398.25, "PBEsol": 398.32}, "shifts": [{"from": "free NH3's N bonded to 3 H", "eV": {"r²SCAN": -2.42, "RPBE": -2.58, "PBEsol": -2.28}, "initial-state_part_in_r²SCAN_eV": 1.92, "final-state_part_in_r²SCAN_eV": -4.34}], "in_r²SCAN": {"bader_charge_without_and_with_the_hole_e": [-1.39, -1.33], "species'_gain_of_bader_electrons_with_the_hole": 0.51, "correction_for_the_hole's_images_already_included_eV": -0.01}}, {"line": "W 4f7/2", "atom": "W2", "which_is": "surface W bonded to 10 W, and to N of the species", "atoms_like_it_with_itself": 2, "bond_lengths_ang": {"W": "2.72 to 3.20", "species N": [2.17]}, "height_over_the_clean_face's_outermost_heavy_atom_ang": 0.1, "binding_energy_eV": {"r²SCAN": 31.29, "RPBE": 31.29, "PBEsol": 31.3}, "shifts": [{"from": "the substrate's own line", "eV": {"r²SCAN": -0.1, "RPBE": -0.1, "PBEsol": -0.09}, "initial-state_part_in_r²SCAN_eV": 0.06, "final-state_part_in_r²SCAN_eV": -0.16}], "in_r²SCAN": {"bader_charge_without_and_with_the_hole_e": [0.29, -0.29], "correction_for_the_hole's_images_already_included_eV": 0.0}}], "agreement_of_the_functionals": {"shifts_whose_sign_they_agree_on": 1, "shifts_whose_sign_they_disagree_on": 0, "other_shifts_within_0.1_eV_of_zero_in_one_or_more": 1, "their_mean_span": "0.16 eV, or 12% of the shifts' mean size"}, "clean_face's_top_atoms'_binding_energies_in_r²SCAN_eV": ["W bonded to 10 W, 0.0 Å deep: 31.16", "W bonded to 14 W, 2.2 Å deep: 31.40"], "structure": {"about": "In Å, with z along the outward normal. The atoms with lines are numbered, and the rest of the species and the slab's nearest atoms follow.", "cell_ang": [[10.951, 0.0, 0.0], [-3.65, 10.325, 0.0], [0.0, 0.0, 20.0]], "atoms": ["N1 0.00 0.00 0.00", "W2 -1.37 0.02 -1.68", "H 0.07 -0.82 0.60", "H -0.07 0.82 0.60", "W 1.37 -0.01 -1.68", "W -4.09 0.00 -1.77", "W -0.45 1.28 -3.92", "W -2.26 2.59 -1.77", "W -2.29 -1.29 -3.93", "W -0.47 -2.64 -1.80", "W 0.47 2.64 -1.80", "W 0.45 -1.28 -3.92", "W -3.19 1.28 -3.93", "W -3.20 -2.58 -1.77"]}, "run_times": ["the ground state of a slab in VASP, in PBEsol and then RPBE and then r²SCAN (67 atoms): 2,427 s on 16 vCPUs (AMD EPYC).", "a core hole of a slab in VASP, in PBEsol and then RPBE and then r²SCAN, 2 runs (67 atoms): 5,855 to 7,264 s each on 16 vCPUs (Intel Xeon)."]}